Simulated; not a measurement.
{"formula": "Bi12SnO20", "space_group": "I23", "property": "point defect", "of": {"defect": "Sn on Bi's site"}, "method": {"name": "DD-RSH-CAM supercell at one k-point, with the atoms held where r²SCAN left them after a search in PBEsol, and corrected for its size", "program": "VASP 6.6.1, with our DFT code for the band gap and the permittivities, and pydefect 0.10.1 for the correction", "known_error": "This sort of defect wasn't checked systematically, but donors' levels deeper than 0.1 eV were 0.4 eV from measured ones on average, and anion vacancies' 0.2 eV."}, "notes": ["Charges from +1 to −1 were calculated, in a supercell of 66 atoms whose images lie 10.3 Å apart. There, at one mean-value k-point, away from Γ, VASP relaxed seven defect structures with PBEsol, and then, with r²SCAN, the best at each charge that the defect held. A relaxation stops, often at its first step in the second functional, once it is predicted to gain under 4 meV more in the first or 8 meV in the second, and that gain is counted. One that runs out of steps may have up to 50 meV left. The size correction (after Kumagai and Oba) uses a static permittivity of 39.", "Only the nearest neighbours are listed, so longer bonds may be left out.", "In our tests on nine oxides of Zn, Cd or main-group metals, DD-RSH-CAM's gap was always wider than the measured one, by 0.7 eV on average. So this gap may be too wide, and levels may lie nearer one edge or both than is given.", "The remaining notes are on the crystal's structure and ground state.", "With spin–orbit coupling a gap in r²SCAN is usually too narrow, so it needn't be nearer the real one than the gap without."], "caution": "The crystal's structure or ground state is in some doubt; see the notes after the results.", "structure": {"cell": {"a": 10.26}, "sites": [["Bi", "24f", 0.0153, 0.1767, 0.3198], ["Sn", "2a", 0, 0, 0], ["O", "8c", 0.1888, 0.1888, 0.1888], ["O", "8c", 0.3894, 0.3894, 0.3894], ["O", "24f", 0.0119, 0.3661, 0.7455]], "relaxed_in": "r²SCAN", "starting_structure": "a calculated one from the Materials Cloud three-dimensional crystals database, as copied in the data set Massive Atomic Diversity"}, "values": {"host_band_gap_eV": 4.14, "stable_charges": [1, -1], "transition_levels": [{"charges": "+1/-1", "above_valence_band_eV": 2.71, "below_conduction_band_eV": 1.43}]}, "ground_state": {"method": "r²SCAN", "program": "our DFT code", "energy_above_hull_meV_per_atom": 16, "magnetic_order": "none"}, "notes_on_the_results": {"notes": ["VASP then ran DD-RSH-CAM on three of the defect's structures and on the perfect cell, with the atoms held. Those are the states that were stable in r²SCAN or might become so, and the hybrid hasn't tested any other charge. The valence-band top is the perfect cell's highest level, moved by r²SCAN's step from its k-point to the true top, and the gap of 4.1 eV is DD-RSH-CAM's by our DFT code. These values leave out spin–orbit coupling, which narrows the ground state's gap by 0.28 eV. DD-RSH-CAM's share of exact exchange falls from 100% at short range to 18% at long range, which is the inverse of the crystal's electronic permittivity, and is half way between at 0.4 Å.", "As the Fermi level rises through the gap, the defect's charge goes from +1 to −1. (+1/−1) lies 2.71 eV above the valence-band top and 1.43 eV below the conduction-band bottom. It takes more than one electron at once (negative U), and there the charge 0 lies 0.41 eV higher.", "Counting from the valence-band top, the study from r²SCAN's energies, in HSE06's gap of 3.5 eV, has (+1/−1) at 2.13 eV. That puts (+1/−1) 1.38 eV below HSE06's conduction-band bottom.", "At a charge of −1, it has 3 O at 2.08 to 2.20 Å, where Bi had 3 O at 2.07 to 2.23 Å. At a charge of +1, it has 5 O at 1.97 to 2.12 Å, where Bi had 3 O at 2.07 to 2.23 Å, and one O atom has moved 0.9 Å towards the defect's site.", "The remaining notes are on the crystal's structure and ground state.", "The ground state's band edges weren't searched for again with spin–orbit coupling, so its gap with that may be too wide.", "Without spin–orbit coupling, a wide gap in r²SCAN of an oxide of Bi is typically within about 10% of the measured edge of absorption."]}, "run_times": {"this_property": ["Our DFT code, r²SCAN DFPT permittivity and Born charges with their ground state (33 atoms, 3×3×3 k-mesh, further k-points of its own for the field's response): 37 s on 16 vCPUs (AMD EPYC).", "Our DFT code, RPA@r²SCAN dielectric matrix at one q-point with its ground state (33 atoms, 1 k-point, 2,253 empty bands, 100 eV screening cutoff): 71 s on 16 vCPUs (AMD EPYC).", "Our DFT code, DD-RSH-CAM single point (33 atoms, 3×3×3 k-mesh): 1.9 min on 16 vCPUs (AMD EPYC).", "Our DFT code, DD-RSH-CAM's screened stand-in single point with band energies (33 atoms, 3×3×3 k-mesh, bands at 1 k-point): 2.8 min on 16 vCPUs (AMD EPYC).", "Our DFT code, r²SCAN single point (33 atoms, 5×5×5 k-mesh): 16 s on 16 vCPUs (AMD EPYC).", "Our DFT code, HSE06 single point with band energies (33 atoms, 3×3×3 k-mesh, bands at 1 k-point): 96 s on 16 vCPUs (AMD EPYC).", "Our DFT code, r²SCAN single point with band energies (33 atoms, 32 k-points, bands at 4 k-points): 24 s on 4 vCPUs (AMD EPYC).", "Our DFT code, r²SCAN DFPT Γ-point phonons, permittivity and Born charges with their ground state (33 atoms, 3×3×3 k-mesh, further k-points of its own for the field's response): 2.4 min on 16 vCPUs (AMD EPYC).", "pydefect, finite-size charge corrections, 8 runs: 2 to 3 s each on 4 vCPUs, summing to 21 s.", "Its runs, timed or not, include those on the perfect crystal, and the semilocal search for the defect's structures."]}}